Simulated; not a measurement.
{"formula": "MgMnGa2O6", "space_group": "R3", "property": "spontaneous polarisation and its reversal", "method": {"name": "r²SCAN+U (U = 1.7 eV on Mn), by the Berry phase along a path from a relaxed non-polar structure, at 0 K", "program": "The DFT code, with our own scripts for that structure, the path, the branch and the barrier", "known_error": "In our tests on 22 ferroelectric phases, the polarisation at 0 K was typically 28% from the one measured at finite temperature and usually too high, by half or more in all five with barriers under 5 meV per atom. At worst it was 6.6 times the measured one in SrBi₂Ta₂O₉ and 3.5 times in Sn₂P₂S₆, or 1.9 and 2.3 times other published values, which we took up only after seeing those misses. No measurement tests the barrier or the field."}, "notes": ["The polarisation is the change from the reference, a non-polar structure halfway to the reversed crystal, on the one branch that the Berry phase follows over 11 points of a path from there to the crystal, which are interpolated and not relaxed. It is the charge that this route carries, and one that moves other atoms, or turns whole molecules, can give another size or the opposite sign.", "The reference was relaxed with its symmetry held, and is given with its own axes, origin and order of sites.", "The shifts of the crystal's sites run from the reference to the crystal, and are measured from the mean of the O atoms.", "The ideal field comes from the path's steepest slope of the energy against the polarisation, with the whole crystal turning over at once. Real crystals switch at far lower fields, by moving the walls between domains, if they don't break down first.", "The search went on to far references, which take a large shear, or a shift of over 1.2 Å for some atom or 0.56 Å as a root mean square.", "Of four far references that were found, DFT was given only the two that a learned potential, PET-OMat, chose after relaxing each itself. No value here is the potential's.", "References were sought only in the cell of the crystal's magnetic order. An antipolar order that needs a larger cell wasn't tried, and could lie far lower, even below the crystal.", "The remaining notes are on the crystal's structure and ground state.", "In our tests on oxides, the gap in r²SCAN with a U missed measured ones by 0.5 eV on average, and was about as often too wide as too narrow.", "r²SCAN+U can choose the wrong magnetic order, or give one to a crystal that really has none."], "caution": "Some of these results are doubtful; see the notes after them.", "values": {"spontaneous_polarisation_μC_per_cm2": 96.5, "switching_barrier_upper_bound_meV_per_atom": 160, "polar_well_depth_upper_bound_meV_per_atom": 41.7, "ideal_switching_field_upper_bound_MV_per_cm": 81.1, "its_components_along_the_axes_μC_per_cm2": {"c": 96.5}, "quanta_between_branches_μC_per_cm2": {"c": 224}, "shifts_along_the_polarisation_Å": {"Mg": 0.3, "Mn": 0.15, "Ga1": 1.53, "Ga2": 0.1, "O1": -0.13, "O2": 0.13}, "reference_band_gap_eV": 2.94, "reference_energy_above_the_crystal_meV_per_atom": 41.7, "reference_structure": {"space_group": "R-3", "cell": {"a": 4.982, "c": 14.454}, "sites": [["Mg", "3a", 0, 0, 0], ["Mn", "3b", 0, 0, 0.5], ["Ga", "6c", 0, 0, 0.193], ["O", "18f", 0.0054, 0.3617, 0.7627]]}}, "structure": {"cell": {"a": 4.978, "c": 13.484}, "sites": [["Mg", "3a", 0, 0, 0], ["Mn", "3a", 0, 0, 0.4882], ["Ga", "3a", 0, 0, 0.2841], ["Ga", "3a", 0, 0, 0.7919], ["O", "9b", 0.0125, 0.7137, 0.3967], ["O", "9b", 0.0241, 0.3459, 0.5581]], "relaxed_in": "r²SCAN+U (U = 1.7 eV on Mn)", "starting_structure": "a calculated one from the Alexandria database"}, "ground_state": {"method": "r²SCAN+U", "program": "dft", "energy_above_hull_meV_per_atom": 26, "magnetic_order": "antiferromagnetic"}, "notes_on_the_results": {"notes": ["The path has a hump, 45% of the way from the crystal to the reference. It may be far smaller or absent on a better path, and another route could be easier. Without the hump, the barrier would be the reference's own height.", "The path has a gap at every point that was calculated.", "A far one, in space group C2/m, lies 475 meV per atom above the crystal. It gives no polarisation, since it came out with no gap, or one under 0.15 eV, which in a magnet may be a failing of the calculation.", "A far one, in space group P-1, lies 476 meV per atom above the crystal. It gives no polarisation, since its moments aren't the crystal's."]}, "run_times": {"this_property": ["r²SCAN+U relaxation, 6 runs (20 atoms, spin-polarised): from 10 s (48 k-points, 2 steps) to 37 s (60 k-points, 13 steps) on 16 vCPUs (AMD EPYC), summing to 2.5 min.", "r²SCAN+U single point, 3 runs (20 atoms, spin-polarised): from 15 s (192 k-points) to 43 s (405 k-points) on 16 vCPUs (AMD EPYC), summing to 89 s.", "r²SCAN+U single point with band energies, 5 runs (20 atoms, spin-polarised): from 20 s (192 k-points, bands at 68 k-points) to 51 s (196 k-points, bands at 348 k-points) on 16 vCPUs (AMD EPYC), summing to 2.6 min.", "r²SCAN+U single point with Berry-phase polarisation, 13 runs (20 atoms, 75 k-points, spin-polarised): 12 to 26 s each on 16 vCPUs (AMD EPYC), summing to 4.3 min.", "The learned potential PET-OMat, screening of polarisation-switching paths (20 atoms, 4 paths): 27 s on 4 vCPUs (AMD EPYC).", "Together these used 2.9 vCPU-hours."]}}